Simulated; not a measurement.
{"series": "Core levels of the products of the adsorption of oxidants on bare monoclinic HfO₂(001)", "what_changes": "the oxidant", "about": "These values are gathered from the members' own records, and the series may have further members that aren't given here. A pair of members is compared in the methods that have both. The methods disagree on it if two put it in opposite orders, each by more than any stated margin, and it's otherwise too close to tell if one is within that margin. Signs are counted likewise. A percentage is null where the mean size is within the margin. Agreement between methods doesn't show that they're right.", "quantities": [{"quantity": "O 1s binding energy from the clean face's vacuum level, in eV", "methods_and_checks": ["Plane-wave PAW DFT in VASP 6.6.1, as the difference of total energies with and without a core hole, corrected on a surface for the hole's periodic images. Each functional takes the same structure, which r²SCAN+rVV10 in our DFT code relaxed, mostly from a learned potential's proposal. Each element's binding energies are tied to one measured line, so the functionals' agreement on their size shows little, and it's their changes between members that test them. The runs have a frozen core, and on our test molecules r²SCAN's 2p shifts of Al, Si, P and S were on average 6 to 7% larger than all-electron PySCF's, by up to 0.6 eV, and some metals' were off by as large a share or more. A small shift whose initial- and final-state parts nearly cancel can be off by a larger one. A member with unlike atoms of an element gives the sort that its note names. Unless the quantity names an element, that atom can be of another element from one member to the next, as the one that binds comes first. Outside metals each face has its own zero, its vacuum level, so a change of binding energy between faces includes that of their potentials, and spectra wouldn't show it as it stands. Members can differ in their site and coverage, and their own records have the known errors."], "members": [{"member": "H2O", "note": "1s of O in OH, bonded to H, and to 2 Hf of the surface; its sort is unchecked against measurements", "r²SCAN": 537.33, "HSE06": 537.33, "PBEsol": 537.36}, {"member": "H2O2", "note": "1s of O in HO2, bonded to O, and to Hf of the surface; its own record has a doubt; its sort is unchecked against measurements. Its energy was slow to settle, probably as electrons drifted into a level that the hole pulls down, so every functional's value may include some or all of that transfer.", "r²SCAN": 537.97, "HSE06": 538.09, "PBEsol": 538.03}], "agreement": {"margin": 0.1, "all methods": {"on_each_member's_sign": {"agree": 2, "disagree": 0}, "on_each_pair's_order": {"agree": 1, "disagree": 0}}, "HSE06 against r²SCAN": {"on_each_member's_sign": {"agree": 2, "disagree": 0}, "on_each_pair's_order": {"agree": 1, "disagree": 0}, "mean_difference": 0.06, "mean_absolute_difference_as_percent_of_the_mean_size": 0.0, "mean_absolute_difference_in_changes_between_members_as_percent_of_their_mean_size": 18.8}, "PBEsol against r²SCAN": {"on_each_member's_sign": {"agree": 2, "disagree": 0}, "on_each_pair's_order": {"agree": 1, "disagree": 0}, "mean_difference": 0.045, "mean_absolute_difference_as_percent_of_the_mean_size": 0.0, "mean_absolute_difference_in_changes_between_members_as_percent_of_their_mean_size": 4.7}}}, {"quantity": "shift of the named atom's line from the free molecule's, in eV", "methods_and_checks": ["Plane-wave PAW DFT in VASP 6.6.1, as the difference of total energies with and without a core hole, corrected on a surface for the hole's periodic images. Each functional takes the same structure, which r²SCAN+rVV10 in our DFT code relaxed, mostly from a learned potential's proposal. Each element's binding energies are tied to one measured line, so the functionals' agreement on their size shows little, and it's their changes between members that test them. The runs have a frozen core, and on our test molecules r²SCAN's 2p shifts of Al, Si, P and S were on average 6 to 7% larger than all-electron PySCF's, by up to 0.6 eV, and some metals' were off by as large a share or more. A small shift whose initial- and final-state parts nearly cancel can be off by a larger one. A member with unlike atoms of an element gives the sort that its note names. Unless the quantity names an element, that atom can be of another element from one member to the next, as the one that binds comes first. Outside metals each face has its own zero, its vacuum level, so a change of binding energy between faces includes that of their potentials, and spectra wouldn't show it as it stands. Members can differ in their site and coverage, and their own records have the known errors."], "members": [{"member": "H2O", "note": "1s of O in OH, bonded to H, and to 2 Hf of the surface; counted from free H2O's O bonded to 2 H; its sort is unchecked against measurements", "r²SCAN": -2.57, "HSE06": -2.57, "PBEsol": -2.54}, {"member": "H2O2", "note": "1s of O in HO2, bonded to O, and to Hf of the surface; counted from free H2O2's O bonded to H and O; its own record has a doubt; its sort is unchecked against measurements. Its energy was slow to settle, probably as electrons drifted into a level that the hole pulls down, so every functional's value may include some or all of that transfer.", "r²SCAN": -2.91, "HSE06": -2.8, "PBEsol": -2.94}], "agreement": {"margin": 0.1, "all methods": {"on_each_member's_sign": {"agree": 2, "disagree": 0}, "on_each_pair's_order": {"agree": 1, "disagree": 0}}, "HSE06 against r²SCAN": {"on_each_member's_sign": {"agree": 2, "disagree": 0}, "on_each_pair's_order": {"agree": 1, "disagree": 0}, "mean_difference": 0.055, "mean_absolute_difference_as_percent_of_the_mean_size": 2.0, "mean_absolute_difference_in_changes_between_members_as_percent_of_their_mean_size": 32.4}, "PBEsol against r²SCAN": {"on_each_member's_sign": {"agree": 2, "disagree": 0}, "on_each_pair's_order": {"agree": 1, "disagree": 0}, "mean_difference": 0.0, "mean_absolute_difference_as_percent_of_the_mean_size": 1.1, "mean_absolute_difference_in_changes_between_members_as_percent_of_their_mean_size": 17.6}}}, {"quantity": "shift from the substrate's own line, of a surface atom that the species has changed, in eV", "methods_and_checks": ["Plane-wave PAW DFT in VASP 6.6.1, as the difference of total energies with and without a core hole, corrected on a surface for the hole's periodic images. Each functional takes the same structure, which r²SCAN+rVV10 in our DFT code relaxed, mostly from a learned potential's proposal. Each element's binding energies are tied to one measured line, so the functionals' agreement on their size shows little, and it's their changes between members that test them. The runs have a frozen core, and on our test molecules r²SCAN's 2p shifts of Al, Si, P and S were on average 6 to 7% larger than all-electron PySCF's, by up to 0.6 eV, and some metals' were off by as large a share or more. A small shift whose initial- and final-state parts nearly cancel can be off by a larger one. A member with unlike atoms of an element gives the sort that its note names. Unless the quantity names an element, that atom can be of another element from one member to the next, as the one that binds comes first. Outside metals each face has its own zero, its vacuum level, so a change of binding energy between faces includes that of their potentials, and spectra wouldn't show it as it stands. Members can differ in their site and coverage, and their own records have the known errors."], "members": [{"member": "H2O", "note": "4f7/2 of surface Hf bonded to 5 O, and to O of the species; its sort is unchecked against measurements", "r²SCAN": -0.09, "HSE06": -0.09, "PBEsol": -0.07}, {"member": "H2O2", "note": "4f7/2 of surface Hf bonded to 4 O, and to 2 O of the species; its sort is unchecked against measurements", "r²SCAN": -0.13, "HSE06": -0.11, "PBEsol": -0.11}, {"member": "O3", "note": "4f7/2 of surface Hf bonded to 5 O, and to 2 O of the species; its sort is unchecked against measurements", "r²SCAN": 0.06, "HSE06": 0.07, "PBEsol": 0.08}], "agreement": {"margin": 0.1, "all methods": {"on_each_member's_sign": {"agree": 1, "disagree": 0, "too_close_to_tell": 2}, "on_each_pair's_order": {"agree": 2, "disagree": 0, "too_close_to_tell": 1}}, "HSE06 against r²SCAN": {"on_each_member's_sign": {"agree": 1, "disagree": 0, "too_close_to_tell": 2}, "on_each_pair's_order": {"agree": 2, "disagree": 0, "too_close_to_tell": 1}, "mean_difference": 0.01, "mean_absolute_difference_as_percent_of_the_mean_size": null, "mean_absolute_difference_in_changes_between_members_as_percent_of_their_mean_size": 10.5}, "PBEsol against r²SCAN": {"on_each_member's_sign": {"agree": 1, "disagree": 0, "too_close_to_tell": 2}, "on_each_pair's_order": {"agree": 2, "disagree": 0, "too_close_to_tell": 1}, "mean_difference": 0.02, "mean_absolute_difference_as_percent_of_the_mean_size": null, "mean_absolute_difference_in_changes_between_members_as_percent_of_their_mean_size": 0.0}}}]}